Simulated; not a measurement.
{"material": "amorphous SiO₂/largely crystalline HfO₂ with an oxide layer of 75% Dy and 25% Sc", "family": "dipole layers between amorphous silica and largely crystalline hafnia", "design": {"dopant": "Sc", "codopant": "Dy", "share": 75}, "added_cations_1e14_per_cm2": {"Dy": 5.44, "Sc": 1.81}, "method": "Learned potentials made this structure. NEP89 quenched the two films, and PET-MAD relaxed them, and then, with every mass set to 25 u, melted the middle of the stack at 5000 K, held it at 3200 K for 4.5 ps, cooled it to 1400 K in 9 ps and then to 100 K, and relaxed it. r²SCAN in our DFT code at 500 eV (PAW, Γ point, dipole correction) then relaxed it for up to 12 steps, towards 0.12 eV/Å. Atoms tagged 0 stayed where the potentials put them, and those tagged 2 moved as one body. The undoped stacks' and crystalline oxides' values were calculated beforehand in our DFT code, with the same PAW files. A threshold shift is the vacuum step of a blank, which is the same stack with a layer of HfO₂, less this stack's. The learned potential is poor for open 4f shells, so it melted Y in place of Dy, and only the DFT relaxation tells the two apart. There Dy is trivalent, with its 4f electrons held in the core, so their levels are left out of the gap.", "check_against_measurements": "This method missed its check: for six elements, differences between mean shifts were 0.32 V off, where 0.25 was allowed and predicting no change gives 0.44. That supports a large change's direction, and not its size. The other quantities are unchecked. Measured with Dy alone, in other stacks: about −0.25 V from a 1 nm cap, of which an unknown share reached the interface (Van Elshocht et al., Journal of Vacuum Science and Technology B 27, 209, 2009). Measured with Sc alone, in other stacks: −0.05 V for a whole film of its oxide, with fixed charge taken out (Adachi et al., ECS Transactions 11(4), 157, 2007).", "limits": "There is no silicon channel, gate metal or fixed charge, and the layer was put at the interface by hand. The potentials have no explicit long-range electrostatics. PET-MAD's energies favour large dipoles more than r²SCAN's do, so it probably exaggerates differences between layers. The slab's free faces can set its gap. The melt's height is fixed by an assumed volume for each oxide, which the added thickness mostly repeats.", "note": "This is one small glass. Its step scatters from glass to glass by 0.6 to 1.2 V, depending on the layer, so only the mean of many is a prediction. A state's shares are as our DFT code divides it among the atoms, and another division would give other shares.", "caution": "Some of these results are doubtful; see the notes after them.", "zero_of_the_shifts": "The blank only adds HfO₂ to HfO₂, which should shift nothing, yet its vacuum step lies 0.26 ± 0.05 V from that of the stack with no layer, for an unknown cause. So the zero of these shifts is unsure by about that much, and those from the blank were mostly more negative than the measured ones.", "threshold_shift_of_all_cells_V": {"mean": -0.432, "standard_error": 0.078, "cells": 127, "mean_from_the_stack_with_no_layer": -0.169}, "r2SCAN": {"vacuum_step_hafnia_less_silica_eV": -0.583, "slab_gap_eV": 3.936, "highest_filled_state_shares": {"Si": 0.0, "O": 0.95, "Hf": 0.05, "Dy": 0.0, "Sc": 0.0}, "lowest_empty_state_shares": {"Si": 0.02, "O": 0.51, "Hf": 0.24, "Dy": 0.09, "Sc": 0.13}, "threshold_shift_V": -0.89, "largest_force_left_eV_per_angstrom": 0.104, "dopants": {"Dy": {"effective_coordination_number": 4.93, "oxygen_bond_angstrom": 2.25, "share_of_its_oxygens_on_Si": 0.52, "share_of_its_oxygens_on_Hf": 0.59}, "Sc": {"effective_coordination_number": 5.12, "oxygen_bond_angstrom": 2.11, "share_of_its_oxygens_on_Si": 0.36, "share_of_its_oxygens_on_Hf": 0.91}}, "Si_O_Si_bridges": 40, "oxygens_on_one_Si": 17, "O_O_bonds": 0}, "structure_from_the_learned_potentials": {"cell_angstrom": [10.5, 10.5, 29.0], "elements": "Si Si O O O O O Si O O Si O O O Si O O O Si O O Si Si O O O O Si O O O O Si O Si O Si O Si O O O O O Si O Si Si Si O O Si Si O O O O O O Si O O O O O Si O Si Si O Si O O O O Hf O Hf Hf Hf O O O O O O Hf Hf Hf O O O Hf Hf Hf O O O O O Hf O O O O Hf Hf O O Hf O Hf O O O Hf Hf O O O Hf Hf O O Hf O Hf Hf O Hf O Hf O O O O O O O O O O O O O O Dy O Sc Dy O Dy O O O O O O Dy O Dy O Dy Sc", "tags": "00011101010000001100100100011011000111101101111110000000010110110001011022212212211211211212211211212222111122221212121212111122212211111111222211111111111111111111", "positions_angstrom": [[7.484, 8.54, 6.291], [7.099, 0.85, 6.28], [1.597, 6.34, 5.949], [0.124, 10.494, 14.615], [1.463, 7.483, 14.856], [7.878, 9.176, 14.307], [4.735, 9.194, 8.958], [8.196, 9.637, 10.351], [6.748, 2.186, 5.414], [8.529, 10.332, 11.9], [2.865, 2.581, 6.416], [6.34, 3.605, 7.524], [8.898, 7.745, 6.338], [1.711, 3.65, 5.98], [1.023, 4.974, 6.591], [5.766, 0.5, 7.18], [0.879, 8.275, 12.398], [5.236, 5.568, 11.888], [5.43, 6.338, 6.055], [4.28, 2.982, 5.776], [3.946, 4.142, 9.92], [6.027, 9.98, 8.43], [9.657, 0.68, 8.11], [9.587, 2.747, 11.402], [5.428, 6.012, 7.67], [2.886, 7.628, 7.906], [1.308, 4.886, 8.193], [4.582, 9.768, 13.288], [1.278, 6.127, 10.663], [9.919, 5.189, 6.399], [6.858, 10.428, 9.774], [3.489, 8.951, 12.442], [6.574, 5.019, 8.307], [10.076, 2.051, 8.904], [5.82, 3.424, 5.983], [1.436, 3.213, 10.174], [2.731, 1.394, 12.227], [1.142, 4.657, 17.614], [1.819, 4.447, 16.13], [6.456, 7.503, 5.625], [1.633, 0.194, 11.868], [9.791, 4.708, 9.746], [7.07, 8.876, 7.84], [7.729, 4.305, 13.411], [5.244, 4.338, 10.848], [6.531, 4.859, 9.916], [2.041, 9.116, 11.708], [5.087, 5.953, 13.601], [7.452, 10.236, 13.155], [3.097, 2.569, 8.016], [2.08, 8.963, 5.82], [1.762, 10.338, 6.65], [2.645, 7.499, 6.301], [8.332, 1.097, 7.3], [2.472, 10.2, 8.094], [7.482, 9.965, 5.48], [10.321, 6.966, 8.35], [2.368, 8.728, 10.197], [4.007, 6.961, 5.612], [0.508, 5.782, 9.321], [4.91, 4.358, 14.089], [2.395, 1.121, 5.896], [9.387, 10.076, 9.309], [3.889, 0.801, 13.308], [0.201, 0.15, 6.98], [9.241, 6.435, 7.228], [7.943, 5.784, 7.92], [10.299, 3.162, 10.052], [3.154, 8.936, 8.828], [3.366, 1.768, 10.765], [2.919, 2.901, 9.621], [5.884, 4.93, 5.327], [5.609, 4.394, 21.656], [5.611, 7.895, 21.65], [8.136, 0.901, 21.85], [5.745, 7.992, 19.224], [8.133, 7.899, 21.847], [4.352, 0.894, 23.234], [2.698, 9.47, 18.097], [9.602, 4.397, 23.245], [2.882, 7.891, 21.84], [0.803, 4.799, 14.899], [1.478, 5.991, 19.974], [0.362, 0.907, 21.652], [4.227, 6.529, 19.662], [8.597, 6.699, 15.483], [4.354, 4.392, 23.239], [6.839, 7.666, 15.482], [2.724, 6.187, 18.344], [5.642, 2.646, 23.613], [6.505, 6.849, 13.446], [0.358, 4.395, 21.662], [9.602, 7.898, 23.234], [6.276, 3.032, 13.474], [8.049, 3.655, 18.495], [3.203, 2.64, 23.668], [1.569, 2.602, 20.061], [6.68, 2.931, 19.922], [0.394, 9.649, 23.596], [9.67, 9.831, 19.299], [1.77, 9.645, 22.129], [0.36, 7.893, 21.652], [2.886, 0.898, 21.843], [3.203, 9.642, 23.654], [6.713, 6.238, 19.96], [5.336, 4.779, 19.603], [0.441, 4.226, 19.53], [4.52, 9.845, 18.887], [8.452, 6.152, 23.667], [9.606, 0.898, 23.237], [5.613, 0.905, 21.654], [1.766, 2.645, 22.142], [2.806, 9.671, 16.044], [5.642, 9.646, 23.601], [7.567, 1.538, 17.671], [7.018, 6.147, 22.139], [7.987, 2.057, 15.844], [8.134, 4.398, 21.859], [2.679, 3.096, 15.96], [3.204, 6.147, 23.665], [0.37, 0.896, 19.47], [7.021, 9.649, 22.137], [9.713, 2.526, 19.01], [3.826, 7.731, 17.466], [3.343, 7.682, 15.443], [3.573, 6.576, 13.591], [4.351, 7.892, 23.229], [1.766, 6.142, 22.141], [8.455, 9.648, 23.665], [9.26, 4.855, 14.743], [0.392, 6.149, 23.613], [7.018, 2.648, 22.144], [6.897, 9.468, 20.015], [9.694, 6.142, 13.11], [1.675, 9.669, 19.98], [5.273, 6.341, 15.444], [6.278, 4.532, 17.804], [1.799, 2.325, 13.136], [6.6, 8.049, 17.401], [4.927, 8.956, 14.647], [8.454, 2.647, 23.673], [5.642, 6.146, 23.606], [0.394, 2.644, 23.616], [2.882, 4.394, 21.856], [3.828, 4.375, 18.304], [1.39, 7.86, 18.088], [7.846, 6.198, 11.793], [8.053, 8.081, 10.739], [0.145, 8.225, 19.618], [10.194, 1.483, 12.965], [5.996, 9.982, 12.526], [6.148, 0.782, 19.308], [6.141, 2.712, 15.525], [8.489, 3.898, 16.493], [9.606, 2.687, 14.68], [2.953, 5.65, 16.219], [9.186, 5.075, 19.194], [1.479, 0.666, 17.761], [10.143, 8.385, 14.331], [5.681, 2.985, 11.593], [1.81, 1.028, 15.594], [7.498, 1.239, 13.824], [1.461, 6.125, 12.84], [4.813, 4.338, 16.369]]}, "structure_after_r2SCAN": {"cell_angstrom": [10.5, 10.5, 29.0], "elements": "Si Si O O O O O Si O O Si O O O Si O O O Si O O Si Si O O O O Si O O O O Si O Si O Si O Si O O O O O Si O Si Si Si O O Si Si O O O O O O Si O O O O O Si O Si Si O Si O O O O Hf O Hf Hf Hf O O O O O O Hf Hf Hf O O O Hf Hf Hf O O O O O Hf O O O O Hf Hf O O Hf O Hf O O O Hf Hf O O O Hf Hf O O Hf O Hf Hf O Hf O Hf O O O O O O O O O O O O O O Dy O Sc Dy O Dy O O O O O O Dy O Dy O Dy Sc", "tags": "00011101010000001100100100011011000111101101111110000000010110110001011022212212211211211212211211212222111122221212121212111122212211111111222211111111111111111111", "positions_angstrom": [[7.484, 8.54, 6.291], [7.099, 0.85, 6.28], [1.597, 6.34, 5.949], [0.09, 10.556, 14.493], [1.444, 7.612, 14.679], [7.827, 9.281, 14.202], [4.735, 9.194, 8.958], [8.194, 9.653, 10.306], [6.748, 2.186, 5.414], [8.52, 10.364, 11.826], [2.865, 2.581, 6.416], [6.34, 3.605, 7.524], [8.898, 7.745, 6.338], [1.711, 3.65, 5.98], [1.023, 4.974, 6.591], [5.766, 0.5, 7.18], [0.781, 8.36, 12.279], [5.242, 5.63, 11.787], [5.43, 6.338, 6.055], [4.28, 2.982, 5.776], [3.901, 4.214, 9.865], [6.027, 9.98, 8.43], [9.657, 0.68, 8.11], [9.509, 2.828, 11.357], [5.428, 6.012, 7.67], [2.886, 7.628, 7.906], [1.308, 4.886, 8.193], [4.555, 9.921, 13.217], [1.31, 6.156, 10.61], [9.919, 5.189, 6.399], [6.867, 10.464, 9.74], [3.382, 9.094, 12.491], [6.574, 5.019, 8.307], [10.076, 2.051, 8.904], [5.82, 3.424, 5.983], [1.402, 3.248, 10.166], [2.673, 1.474, 12.154], [1.109, 4.88, 17.387], [1.823, 4.634, 15.939], [6.456, 7.503, 5.625], [1.574, 0.287, 11.758], [9.781, 4.739, 9.701], [7.07, 8.876, 7.84], [7.687, 4.35, 13.341], [5.206, 4.371, 10.793], [6.538, 4.83, 9.896], [1.975, 9.207, 11.666], [5.078, 6.07, 13.485], [7.412, 10.332, 13.051], [3.097, 2.569, 8.016], [2.08, 8.963, 5.82], [1.762, 10.338, 6.65], [2.645, 7.499, 6.301], [8.332, 1.097, 7.3], [2.472, 10.2, 8.094], [7.482, 9.965, 5.48], [10.321, 6.966, 8.35], [2.399, 8.741, 10.204], [4.007, 6.961, 5.612], [0.512, 5.796, 9.307], [4.9, 4.476, 13.977], [2.395, 1.121, 5.896], [9.4, 10.061, 9.278], [3.858, 0.944, 13.232], [0.201, 0.15, 6.98], [9.241, 6.435, 7.228], [7.943, 5.784, 7.92], [10.265, 3.196, 10.025], [3.154, 8.936, 8.828], [3.341, 1.825, 10.71], [2.883, 2.959, 9.593], [5.884, 4.93, 5.327], [5.581, 4.691, 21.399], [5.584, 8.192, 21.392], [8.109, 1.198, 21.593], [5.704, 8.266, 19.022], [8.106, 8.196, 21.59], [4.325, 1.191, 22.976], [2.664, 9.724, 17.839], [9.575, 4.694, 22.988], [2.855, 8.188, 21.583], [0.807, 4.917, 14.694], [1.429, 6.282, 19.721], [0.334, 1.204, 21.395], [4.186, 6.798, 19.434], [8.611, 6.809, 15.326], [4.326, 4.689, 22.982], [6.843, 7.765, 15.348], [2.695, 6.441, 18.124], [5.615, 2.943, 23.356], [6.5, 6.946, 13.303], [0.33, 4.692, 21.405], [9.575, 8.194, 22.977], [6.216, 3.094, 13.396], [8.019, 3.905, 18.291], [3.175, 2.937, 23.411], [1.553, 2.892, 19.806], [6.649, 3.209, 19.702], [0.366, 9.946, 23.339], [9.676, 10.116, 18.985], [1.743, 9.942, 21.872], [0.333, 8.19, 21.395], [2.859, 1.194, 21.586], [3.176, 9.939, 23.397], [6.68, 6.511, 19.709], [5.311, 5.054, 19.371], [0.395, 4.503, 19.296], [4.477, 10.091, 18.636], [8.425, 6.449, 23.41], [9.578, 1.195, 22.98], [5.586, 1.202, 21.397], [1.739, 2.942, 21.885], [2.772, 9.885, 15.779], [5.614, 9.942, 23.344], [7.555, 1.719, 17.544], [6.991, 6.444, 21.882], [7.967, 2.173, 15.726], [8.106, 4.695, 21.602], [2.711, 3.299, 15.794], [3.176, 6.444, 23.408], [0.368, 1.176, 19.221], [6.994, 9.946, 21.88], [9.693, 2.796, 18.783], [3.793, 7.971, 17.237], [3.323, 7.869, 15.24], [3.575, 6.699, 13.427], [4.324, 8.189, 22.972], [1.738, 6.439, 21.884], [8.428, 9.945, 23.408], [9.247, 4.945, 14.586], [0.365, 6.446, 23.356], [6.991, 2.945, 21.887], [6.857, 9.758, 19.768], [9.648, 6.198, 12.954], [1.656, 9.949, 19.721], [5.252, 6.479, 15.292], [6.23, 4.74, 17.576], [1.725, 2.373, 13.078], [6.603, 8.253, 17.222], [4.964, 9.103, 14.546], [8.427, 2.944, 23.416], [5.614, 6.443, 23.348], [0.367, 2.941, 23.359], [2.855, 4.69, 21.599], [3.779, 4.626, 18.118], [1.362, 8.124, 17.828], [7.8, 6.217, 11.684], [8.026, 8.105, 10.668], [0.114, 8.497, 19.356], [10.103, 1.515, 12.891], [5.948, 10.126, 12.412], [6.056, 1.056, 19.096], [6.069, 2.739, 15.407], [8.393, 4.047, 16.282], [9.659, 2.757, 14.616], [2.932, 5.849, 16.014], [9.149, 5.351, 18.914], [1.486, 0.935, 17.516], [10.089, 8.472, 14.218], [5.593, 3.007, 11.529], [1.765, 1.241, 15.368], [7.524, 1.339, 13.694], [1.439, 6.229, 12.77], [4.756, 4.482, 16.199]]}, "notes_on_the_results": {"known_limit": "Where our DFT code holds a lanthanide's 4f shell in the core, it uses pslibrary's PAW files with an added f projector. That projector was set by agreement with VASP, so a repeat in VASP isn't wholly independent. "}, "run_times": ["melt and quench of 2 cells with the learned potential PET-MAD, 64 runs (164 atoms): 2,870 to 5,125 s each on 4 vCPUs (AMD EPYC).", "r²SCAN relaxation in our DFT code, 128 runs (164 atoms): 122 to 1,159 s each on 16 vCPUs (AMD EPYC, Intel Xeon).", "HSE06 single point in our DFT code, 4 runs (164 atoms): 461 to 818 s each on 16 vCPUs (AMD EPYC, Intel Xeon)."]}